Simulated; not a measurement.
{"formula": "Tb3Au3Sb4", "space_group": "I-43d", "property": "relaxed structure and formation energy", "method": {"name": "r²SCAN", "program": "our DFT code", "known_error": "On compounds of trivalent lanthanides with 4f in the core in our tests, it missed measured volumes by 1.5% and five formation enthalpies by 0.1 eV per atom on average. Its competing phases and elements may have used one too. Put on one zero, their energies agreed within 0.13 meV per atom in nine of ten, but about one magnetic run in fifty ended in another state."}, "notes": ["A learned potential took the relaxation's first steps, and DFT finished it. No distortion of lower symmetry was looked for, except any that an order of spins or orbitals brings, so the crystal may be unstable against one.", "The values with spin–orbit coupling rest on a further run, with no atom moved. All the others leave it out.", "The hull is built from a list of measured and predicted phases of these elements, in the same method. Most of those were relaxed by a learned potential and then loosely by DFT, which in a few left the potential's cell as it was.", "Our list of phases has no other structure of this formula, so none was compared.", "Tb is calculated as trivalent, with its 4f electrons held in the core, so their moment and levels are left out. Its PAW file is pslibrary's, regenerated with an added f projector that was set by agreement with VASP.", "Holding 4f in the core leaves false steps in formation energy from one lanthanide to the next. The energy above the hull mostly cancels these steps. A frozen 4f shell overstates the lanthanides' contraction. In our r²SCAN tests against measured cells, insulators' volumes were typically 2% too large with Pr or Nd and 1 to 2% too small with Dy to Tm, against 0.5% too large with Y, La or Lu.", "Its values with spin–orbit coupling are our DFT code's without it, plus the changes that VASP finds in r²SCAN, since our DFT code can't add it with our PAW files that hold 4f electrons in the core."], "caution": "Some of these results are doubtful; see the notes after them.", "values": {"formation_energy_eV_per_atom": -0.956, "energy_above_hull_meV_per_atom": 0, "band_gap_eV": 0.77, "gap_is_direct": false, "least_direct_gap_eV": 0.91, "density_g_per_cm3": 10.63, "volume_Å3_per_atom": 24.29, "magnetic_order_without_4f_moments": "none", "formation_energy_with_spin_orbit_eV_per_atom": -0.952, "band_gap_with_spin_orbit_eV": 0.68, "least_direct_gap_with_spin_orbit_eV": 0.79, "dimensions_of_bonding": 3, "is_polar": false, "nearest_neighbours_Å": {"Au–Sb": 2.79, "Tb–Au": 3.03}, "neighbours": {"Tb": "4 Au at 3.03 Å and 8 Sb (4 at 3.39 and 4 at 3.47 Å)", "Au": "4 Sb at 2.79 Å and 4 Tb at 3.03 Å", "Sb": "3 Au at 2.79 Å and 6 Tb (3 at 3.39 and 3 at 3.47 Å)"}, "shortest_distances_of_other_pairs_Å": {"Sb–Sb": 3.66}, "lowest_mixture_of_other_formulas": [{"formula": "TbAuSb", "space_group": "P6_3/mmc", "share_of_atoms": 0.9, "formation_energy_eV_per_atom": -1.007, "structure_is_by_analogy": true}, {"formula": "Sb", "share_of_atoms": 0.1}], "energy_above_that_mixture_meV_per_atom": -50}, "structure": {"cell": {"a": 9.904}, "sites": [["Tb", "12a", 0.375, 0, 0.25], ["Au", "12b", 0.875, 0, 0.25], ["Sb", "16c", 0.0871, 0.0871, 0.0871]], "relaxed_in": "r²SCAN", "before_relaxation": {"source": "a calculated one from the Open Quantum Materials Database", "space_group": "I-43d", "cell": {"a": 9.922}, "sites": [["Tb", "12a", 0.375, 0, 0.25], ["Au", "12b", 0.875, 0, 0.25], ["Sb", "16c", 0.0895, 0.0895, 0.0895]]}}, "notes_on_the_results": {"notes": ["The formation energy is relative to hcp Tb (taken without spin, though weak 5d moments would lower it by about 20 meV per atom), fcc Au and rhombohedral Sb.", "The relaxed crystal is itself among the listed phases, one built by analogy with a form of Y₃Au₃Sb₄.", "No moments survive from a start with parallel spins.", "The band gap is indirect, from a point near k = (0.29, 0.29, 0) to Γ. At their nearest, the two edges' k-points lie 0.26 Å⁻¹ apart. The least direct gap lies at Γ. Here k is in the reciprocal axes of the conventional cell.", "In VASP's r²SCAN, the gap with spin–orbit coupling is 0.68 eV, against 0.77 eV without it.", "Without spin–orbit coupling, a narrow gap in r²SCAN of a compound of Sb, Te, Hg or Tl can be too wide as well as too narrow."]}, "run_times": {"relaxation_and_ground_state": ["The learned potential PET-OMat, first guess at the structure, which DFT may not use (20 atoms): 8 s on 4 vCPUs (Intel Xeon).", "Our DFT code, r²SCAN single point, 3 runs (20 atoms): from 43 s (5×5×5 k-mesh) to 70 s (128 k-points) on 4 vCPUs (AMD EPYC), summing to 2.8 min.", "Our DFT code, r²SCAN relaxation (20 atoms, 32 k-points, 4 steps): 39 s on 4 vCPUs (AMD EPYC).", "Our DFT code, r²SCAN single point with band energies (20 atoms, 4×4×4 k-mesh, bands at 33 k-points): 28 s on 16 vCPUs (AMD EPYC).", "Our DFT code, r²SCAN single point with band energies (20 atoms, 4×4×4 k-mesh, bands at 11 k-points): 51 s on 4 vCPUs (AMD EPYC)."]}}